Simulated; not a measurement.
{"formula": "KPb2Cl5", "space_group": "P2_1/c", "property": "the electronic and static permittivities, Born charges and optical vibrations at Γ", "method": {"name": "the dielectric response, starting from the crystal as relaxed in PBE+D3", "program": "our DFT code", "run_in": "PBE+D3", "as_run": ["Our DFT code calculated the response to a field and the vibrations at Γ by perturbation theory in PBE+D3, for the relaxed crystal."], "by_quantity": ["birefringence: PBE+D3, of the electrons alone, at long wavelengths; in size", "refractive index: PBE+D3, of the electrons alone, at long wavelengths"], "in_general": "Perturbation theory gives the electronic permittivity and, except in most magnets, the Born charges. Where it can't take the ground state's functional, another stands in. Harmonic vibrations give the ions' part. Against measurements, r²SCAN's electronic permittivity was typically 5% off (HSE06's 2%), at worst 31% high or 66% low, and the top frequency 3%. Across 120 crystals, r²SCAN's static permittivity was typically 4% off below 20, and 21% above. Our DFT code gives the electrons' response and force constants. A repeat uses VASP. Our own scripts take slopes where runs give only forces or Berry phases, impose symmetry and sum rules, find the modes, and apply Gonze and Lee's formulas."}, "notes": ["Our DFT code calculated the response to a field and the vibrations at Γ by perturbation theory in PBE+D3, for the relaxed crystal."], "values": {"electronic_permittivity": 4.14, "static_permittivity": 21.3, "refractive_index": 2.034, "birefringence": 0.048, "lowest_optical_vibration_at_Γ_in_cm⁻¹": 29, "highest_vibration_at_Γ_without_the_longitudinal_shift_in_cm⁻¹": 213, "highest_vibration_at_Γ_with_the_longitudinal_shift_in_cm⁻¹": 224}, "structure": {"cell": {"a": 8.837, "b": 7.911, "c": 12.524, "beta": 90.01}, "sites": [["K", "4e", 0.0093, 0.0498, 0.3296], ["Pb", "4e", 0.2457, 0.5666, 0.4939], ["Pb", "4e", 0.5066, 0.0119, 0.3245], ["Cl", "4e", 0.0406, 0.1777, 0.0853], ["Cl", "4e", 0.2649, 0.6894, 0.7203], ["Cl", "4e", 0.2719, 0.1578, 0.8123], ["Cl", "4e", 0.2763, 0.5401, 0.9983], ["Cl", "4e", 0.4581, 0.1659, 0.0993]], "relaxed_in": "PBE+D3", "starting_structure": "a measured one from the Crystallography Open Database"}, "notes_on_the_results": {"notes": ["Electronic permittivity ε∞, with the ions held: 4.14 along b, and from 4.04 to 4.23 in the plane of a and c, with a mean of 4.14. Well below the gap and above the vibrations, the mean gives a refractive index of 2.034, and the birefringence is 0.048.", "Born charges in e, as means over directions, with their range over an element's sites: K +1.36, Pb +3.31 to +3.41, Cl −1.78 to −1.53.", "Static permittivity, with the ions free and the cell held: 24.0 along b, and from 15.8 to 24.2 in the plane of a and c, with a mean of 21.3. Of the 17.2 that the ions add to the mean, 2.37 comes from the vibration at 78 cm⁻¹ (kinetic energy 65% Cl, 18% K and 17% Pb), 2.10 from that at 44 cm⁻¹ (50% Pb, 30% Cl and 21% K) and 1.73 from that at 113 cm⁻¹ (70% Cl, 19% K and 11% Pb). The lowest vibration that adds 0.1 or more is at 32 cm⁻¹ (81% Pb and 15% Cl), and adds 0.16. The polar vibrations' mean frequency, weighted by what each adds and taken over inverse squares, is 67 cm⁻¹.", "Optical vibrations at Γ, without the longitudinal shift, run from 29 to 213 cm⁻¹, and number 93. The lowest one's kinetic energy is 94% Pb, and the highest one's 99% Cl. With the field that a long polar wave brings, the highest frequency in any direction is 224 cm⁻¹, and that vibration's kinetic energy is 87% Cl."]}, "run_times": {"this_calculation": ["Our DFT code, PBE+D3 DFPT Γ-point phonons, permittivity and Born charges with their ground state (32 atoms, 12 k-points, 192-point k-mesh for the field's response in a reduced basis): 26 min on 16 vCPUs (Intel Xeon)."]}}